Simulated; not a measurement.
{"material": "amorphous Si₄₆B₃₃H₂₁ at 2.183 g/cm³", "nominal_atomic_percent": {"B": 33.0, "H": 21.0, "Si": 46.0}, "how_its_cells_were_made": "Learned potentials (NEPs) cooled 6 melts of about 117 atoms (starting temperature 2200 to 2500 K) at 4.7 to 5.4 K/ps, at the stated density. Of several coolings of each, the amorphous one of lowest energy was annealed by the learned potential PET-MAD. The amorphous ones were 6 from NEP89. VASP, in r²SCAN+rVV10 without spin, then relaxed each glass's atoms at 0 K. Springs hindered gas molecules from forming while it was hot. The density is an input. So fast a quench leaves far more dangling bonds than a real film has, and the composition may really crystallise or unmix.", "cells": 6, "density": {"method": "It's an input.", "g_per_cm3": 2.18}, "pressure": {"method": "The static pressure at that density, in r²SCAN+rVV10 by our DFT code.", "known_error": "It was within 1.5 GPa of VASP's in 19 films. It depends on the quench, and isn't a prediction of a deposited film's stress.", "gpa": 2.4}, "thermal_conductivity": {"method": "Calculated by the harmonic theory of Allen and Feldman, in r²SCAN+rVV10 without spin, by our plane-wave PAW DFT code. That relaxed each cell's atoms again at its volume, to 0.003 eV/Å, and found its force constants by perturbation theory, at 500 eV and the k-point (¼, ¼, ¼). They were interpolated to 4×4×4 wavevectors, with the long-ranged forces of the Born charges. Those forces are left out in cells 1, 2, 3, 5 and 6, where the filled and empty levels at that k-point, which may be a defect's, lie within 0.5 eV, and the levels there are smeared by 0.05 eV. A mode's diffusivity sums its couplings to the others by the heat flux, and we gave that sum's delta function a Gaussian's standard deviation of 1.4 to 1.5 meV, which is four spacings of the lower half of the modes. The modes have Bose–Einstein statistics, and the structure is frozen at every temperature. Anharmonicity, the long free paths of sound waves, any electrons' heat and a film's interfaces are left out.", "known_error": "It failed its check, and can read far too low. For 17 films of silicon nitride, silicon and carbon at room temperature, it gave a median 0.7 of the measured value, and 0.4 to 1.0 for eight in ten. It told them apart no better than one constant does. Hydrogenated silicon came out at a third of the measured value, and a bulk diamond-like carbon at under a tenth. Three carbon films read 0.8 to 1.5 at room temperature, and 0.4 to 0.9 at 100 K.", "numerical_tests": "In tests on ten networks' cells, more k-points moved the value at 300 K by 1% or less, and the Born charges' forces by up to 3%. Twice the atoms raised silicon's by 11%. VASP's force constants, with our own sum, agreed within about 1% in one cell.", "cautions": ["Some of these results are doubtful; see the notes after them."], "at_300_k_w_per_m_k": 0.588, "its_standard_error_over_the_cells": 0.01, "by_cell_at_300_k_w_per_m_k": {"1": 0.608, "2": 0.581, "3": 0.534, "4": 0.588, "5": 0.627, "6": 0.589}, "thermal_diffusivity_at_300_k_mm2_per_s": 0.309, "by_temperature_w_per_m_k": {"100 K": 0.35, "150 K": 0.458, "200 K": 0.522, "250 K": 0.562, "300 K": 0.588, "400 K": 0.618, "500 K": 0.634, "600 K": 0.644}, "notes_on_the_results": {"cautions": ["In every cell, halving or doubling the Gaussian changes the value at 100 K by 12 to 17%."]}}, "minimum_thermal_conductivity": {"method": "Cahill and Pohl's formula, for comparison, with the speeds of sound from Voigt's averages of VASP's r²SCAN+rVV10 elastic constants. For those a learned potential proposed how the ions follow a strain.", "known_error": "For 17 films, the value at 300 K was a median 0.75 of the measured one, and 0.55 to 1.5 for eight in ten. It told them apart no better than one constant does.", "longitudinal_and_transverse_speeds_km_per_s": [8.07, 4.65], "at_300_k_w_per_m_k": 1.4, "at_high_temperature_w_per_m_k": 1.8}, "thermodynamics": {"method": "Our harmonic sums over the same r²SCAN+rVV10 modes of our DFT code, at constant volume.", "known_error": "They weren't checked against measurements. They leave out anharmonicity, expansion, the glass transition and the configurational entropy.", "heat_capacity_j_per_g_k": {"100 K": 0.283, "150 K": 0.461, "200 K": 0.621, "250 K": 0.758, "300 K": 0.87, "400 K": 1.03, "500 K": 1.14, "600 K": 1.21}, "vibrational_entropy_at_300_k_j_per_k_and_mole_of_atoms": 12.8, "zero_point_energy_mev_per_atom": 120.0}, "vibrations": {"method": "Our sums over the same harmonic r²SCAN+rVV10 modes and Allen–Feldman diffusivities of our DFT code, with the cells pooled. A participation ratio is 1 where all atoms share a mode's energy equally.", "known_error": "They weren't checked against measurements. In four cells of various glasses, VASP's wavenumbers agreed within about 5 cm⁻¹ (root mean square). So small a cell describes the lowest band poorly, and overstates a localised mode's participation ratio.", "columns": ["per cent of the modes", "their mean diffusivity in mm²/s", "per cent of the conductivity at 300 K", "their mean participation ratio at Γ", "per cent of the infrared intensity at Γ, by the Born charges of cell 4"], "by_wavenumber_per_cm": {"0 to 200": [17.3, 0.65, 60.5, 0.32, 4.0], "200 to 400": [19.4, 0.33, 30.4, 0.3, 8.4], "400 to 600": [22.0, 0.093, 7.6, 0.19, 7.9], "600 to 800": [15.6, 0.027, 1.0, 0.13, 14.7], "800 to 1000": [15.8, 0.021, 0.5, 0.12, 5.9], "1000 to 1200": [2.5, 0.008, 0.0, 0.09, 2.3], "1200 to 1400": [0.2, 0.0, 0.0, 0.01, 0.2], "1400 to 1600": [0.1, 0.0, 0.0, 0.01, 0.1], "2000 to 2200": [1.3, 0.002, 0.0, 0.01, 17.5], "2200 to 2400": [0.9, 0.002, 0.0, 0.01, 24.3], "2400 to 2600": [2.5, 0.002, 0.0, 0.01, 5.5], "2600 to 2800": [2.1, 0.002, 0.0, 0.01, 9.2], "2800 to 3000": [0.1, 0.001, 0.0, 0.01, 0.0]}}, "run_times": ["r²SCAN+rVV10 relaxation, perturbation theory and Allen–Feldman sums in our DFT code, 5 runs (115 to 118 atoms): 566 to 682 s each on 16 vCPUs (AMD EPYC).", "r²SCAN+rVV10 relaxation, perturbation theory with a field and Allen–Feldman sums in our DFT code (119 atoms): 973 s on 16 vCPUs (AMD EPYC)."]}